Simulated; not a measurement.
{"formula": "K3Rh3NpS8", "space_group": "R-3m", "property": "magnetic ordering temperature, exchange couplings and magnons", "method": {"name": "r²SCAN fit to collinear orders' energies, with a classical Monte Carlo", "program": "The DFT code and UppASD 6.0.2", "known_error": "Our tests had too few crystals with such spins to give its error."}, "notes": ["These values belong to the calculated collinear order, which may well not be the real one, and another order would have others.", "The couplings are from the energies of collinear orders, with the relaxed crystal held. 6 runs were made, in cells of up to 30 atoms. The k-meshes have 30 to 36 points.", "The Curie–Weiss temperature is much rougher than an ordering temperature, and can have the wrong sign where couplings compete.", "With the same couplings, quantum spins S would have mean-field and Curie–Weiss temperatures (S + 1)/S times as large as these classical ones.", "The remaining notes are on the crystal's structure and ground state.", "A partly filled 5f shell has several states in r²SCAN, and a calculation can end in one that is up to 0.1 eV per atom above the lowest, with another gap and another ranking of the magnetic orders.", "The ground state's moments on neptunium are the spins alone, without the orbital moments that spin–orbit coupling brings. The real moments on neptunium, and their order, may be quite different, or they may vanish.", "r²SCAN puts the filled 5f levels of neptunium too high and the empty ones too low, so the real gap may be much wider than r²SCAN's.", "r²SCAN can choose the wrong magnetic order, or give one to a crystal that really has none."], "caution": "Some of these results are doubtful; see the notes after them.", "values": {"neel_temperature_K": null}, "structure": {"cell": {"a": 7.219, "c": 21.802}, "sites": [["K", "9d", 0.5, 0, 0.5], ["Rh", "9e", 0.5, 0, 0], ["Np", "3a", 0, 0, 0], ["S", "6c", 0, 0, 0.2787], ["S", "18h", 0.1508, 0.8492, 0.6028]], "relaxed_in": "r²SCAN", "starting_structure": "a calculated one from the Alexandria database"}, "ground_state": {"method": "r²SCAN", "program": "dft", "energy_above_hull_meV_per_atom": 47, "magnetic_order": "antiferromagnetic"}, "notes_on_the_results": {"notes": ["Because of the f moments of Np, none of the figures below is given as a value.", "They are fitted to E = −Σ J e·e over pairs of unit vectors, so a positive J favours parallel spins. There are 2 couplings, out to 8.4 Å, which take in those of longer bonds. Of the couplings, 1 is too small to tell from none, and taken as none. The fit misses the energies by 0.02 meV per spin, where those energies span 5.3 meV per spin. The spins are Np 3.0 μB, by the orders' net moments. Spin–orbit coupling is left out, and the functional describes the f moments of Np badly, so what follows may be far from the truth.", "The chief couplings in meV, each with the first atom's number of such neighbours and how their spins lie: Np–Np −1.32 (6 at 7.22 Å, 67% opposed).", "All of one atom's couplings add up to: Np +2.64 meV. In such a sum each counts as positive where it favours this order. In the model, parallel spins lie 5.3 meV per spin above this order, with the structure held.", "Cooled in UppASD, the model ends in a spiral or canted state, 0.66 meV per spin below this order. That gain is 33.3% of the cooled state's energy. In that state the Np–Np pairs at 7.22 Å that are parallel in this order have a mean cosine of −0.50, and the Np–Np pairs at 7.22 Å that are opposed in this order have a mean cosine of −0.50.", "In a classical Monte Carlo (UppASD) the cooled state orders at 4.7 K, against 15 K in mean field. That state isn't the collinear order that was calculated. In one direction its order has next to no stiffness, since its layers or chains are hardly coupled or since couplings cancel, and a lone layer or chain of such spins never quite orders. So the Monte Carlo's figure is only an estimate: the temperature at which the order spreads across the finite sample that was simulated, or across one of its layers. Whether and where the real crystal orders would depend on its anisotropy and on quantum fluctuations, which are left out. The Curie–Weiss temperature is −31 K for these classical spins."]}, "run_times": {"this_property": ["r²SCAN single point, 6 runs (30 atoms, spin-polarised): from 41 s (32 k-points) to 1.9 min (36 k-points) on 16 vCPUs (Intel Xeon), summing to 7.2 min.", "UppASD, classical Heisenberg Monte Carlo temperature scan with the model's ground state (2 spins and 6 couplings per cell, supercells of some thousands of spins): 56 s on 16 vCPUs (AMD EPYC).", "Together these used 2.2 vCPU-hours."]}}